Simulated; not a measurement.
{"formula": "V8Co", "space_group": "I4/mmm", "property": "relaxed structure and formation energy", "method": {"name": "r²SCAN", "program": "dft", "known_error": "On magnetic metals in our tests, it missed measured formation enthalpies by 0.08 eV per atom and volumes by 2% on average. Its competing phases and elements may have used any of our builds. Put on one zero, their energies agreed within 0.13 meV per atom in nine of ten, but about one magnetic run in fifty ended in another state."}, "notes": ["A learned potential took the relaxation's first steps, and DFT finished it. No distortion of lower symmetry was looked for, except any that an order of spins or orbitals brings, so the crystal may be unstable against one.", "The hull is built from a list of measured and predicted phases of these elements, in the same method. Most of those were relaxed by a learned potential and then loosely by DFT, which in a few left the potential's cell as it was.", "In our tests the cohesive energies of 22 transition metals missed by 0.4 eV per atom on average, and a compound carries its elements' errors in proportion.", "The states at the Fermi level are averaged over about 0.1 eV.", "A label such as V1 counts that element's sites, in the structure's order.", "The formation energy is relative to bcc V and ferromagnetic fcc Co (lower in r²SCAN than its usual form).", "Our list of phases has no other structure of this formula, so none was compared.", "r²SCAN puts the magnetic metals Cr, Fe and Co too low in energy beside many of their compounds, so one that has been made can seem unstable, most of all where that element is among its competing phases. In our tests, the formation energies of CoSb, Co₂P, Zr₂Co, HfCo₂, FeGe, FeSi and Cr₃Si lay about 0.1 to 0.2 eV per atom above measured ones, but those of Pt's alloys with Cr or Fe (CrPt₃, FePt, FePt₃ and Fe₃Pt) lay about as far below.", "r²SCAN can give a metal moments that are too large, or that the real one lacks, and can choose the wrong order."], "values": {"formation_energy_eV_per_atom": -0.067, "energy_above_hull_meV_per_atom": 4, "cohesive_energy_eV_per_atom": 4.74, "band_gap_eV": 0.0, "states_at_fermi_level_per_eV_per_atom": 1.11, "unenhanced_sommerfeld_coefficient_mJ_per_K2_per_mol_of_atoms": 2.62, "density_g_per_cm3": 6.7, "volume_Å3_per_atom": 12.85, "magnetic_order": "ferrimagnetic", "kind_of_order_is_decided_in_this_method": true, "net_moment_μB_per_formula_unit": 0.49, "dimensions_of_bonding": 3, "is_polar": false, "nearest_neighbours_Å": {"V–Co": 2.54, "V–V": 2.55}, "neighbours": {"V1": "2 Co at 2.54 Å and 12 V (6 at 2.55 to 2.59 and 6 at 2.90 to 2.99 Å)", "V2": "13 V (8 at 2.55 to 2.57 and 5 at 2.95 to 2.99 Å) and 1 Co at 2.92 Å", "Co": "12 V (8 at 2.54 and 4 at 2.92 Å) and 2 Co at 2.99 Å"}, "lowest_mixture_of_other_formulas": [{"formula": "V", "share_of_atoms": 0.556}, {"formula": "V3Co", "space_group": "Pm-3n", "share_of_atoms": 0.444, "formation_energy_eV_per_atom": -0.16, "structure_is_from": "the Materials Project"}], "energy_above_that_mixture_meV_per_atom": 4}, "structure": {"cell": {"a": 8.797, "c": 2.989}, "sites": [["V", "8h", 0.3349, 0.3349, 0], ["V", "8i", 0.3315, 0, 0], ["Co", "2a", 0, 0, 0]], "relaxed_in": "r²SCAN", "before_relaxation": {"source": "a calculated one from the Alexandria database", "space_group": "I4/mmm", "cell": {"a": 8.844, "c": 2.993}, "sites": [["V", "8h", 0.3349, 0.3349, 0], ["V", "8i", 0.3303, 0, 0], ["Co", "2a", 0, 0, 0]]}}, "notes_on_the_results": {"notes": ["The relaxed crystal is itself among the listed phases, one from Alexandria."]}, "run_times": {"relaxation_and_ground_state": ["The learned potential PET-OMat, first guess at the structure, which DFT may not use (9 atoms): 13 s on 4 vCPUs (AMD EPYC).", "r²SCAN single point, 40 runs: from 7 s to 89 s (both of those: 9 atoms, 375 k-points, spin-polarised, light settings) on 4 vCPUs, summing to 22 min.", "r²SCAN single point, 19 runs (9 atoms, 375 k-points, spin-polarised, light settings): 8 to 20 s each on 16 vCPUs (AMD EPYC), summing to 4.3 min.", "r²SCAN single point (18 atoms, 384 k-points, spin-polarised): 4 s on one H100 GPU.", "r²SCAN relaxation, 2 runs (9 atoms, spin-polarised): 60 s (375 k-points, 7 steps) and 71 s (768 k-points, 5 steps) on 4 vCPUs (Intel Xeon).", "r²SCAN relaxation (18 atoms, 162 k-points, spin-polarised, 5 steps): 10 s on 16 vCPUs (AMD EPYC).", "r²SCAN relaxation (18 atoms, 162 k-points, spin-polarised, 5 steps): 4 s on one H100 GPU.", "r²SCAN single point with band energies (9 atoms, 768 k-points, bands at 229 k-points, spin-polarised): 78 s on 4 vCPUs (Intel Xeon Platinum 8488C).", "Together these used 2.9 vCPU-hours and 8 s of an H100."]}}